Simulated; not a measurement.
{"formula": "MnCoSb2", "space_group": "Pmma", "property": "a calculation that gave no result", "of": {"calculation": "magnetocrystalline anisotropy", "settings": {"functional": "r2SCAN", "self-consistent": false}}, "method": {"name": "magnetocrystalline anisotropy, for the crystal as relaxed in r²SCAN", "program": "dft"}, "notes": ["The remaining notes are on the crystal's structure and ground state.", "r²SCAN puts the magnetic metals Cr, Fe and Co too low in energy beside many of their compounds, so one that has been made can seem unstable, most of all where that element is among its competing phases.", "r²SCAN can give a metal moments that are too large, or that the real one lacks, and can choose the wrong order."], "caution": "The crystal's structure or ground state is in some doubt; see the notes after the results.", "structure": {"cell": {"a": 5.386, "b": 3.936, "c": 7.163}, "sites": [["Mn", "2a", 0, 0, 0], ["Co", "2d", 0, 0.5, 0.5], ["Sb", "2e", 0.25, 0, 0.3457], ["Sb", "2f", 0.25, 0.5, 0.8076]], "relaxed_in": "r²SCAN", "starting_structure": "a guess, made by putting other elements into another crystal's structure, and relaxing or resizing it with learned potentials"}, "ground_state": {"method": "r²SCAN", "program": "dft", "energy_above_hull_meV_per_atom": 106, "magnetic_order": "antiferromagnetic"}, "notes_on_the_results": {"notes": ["The anisotropy is not settled, since the spins' response to spin–orbit coupling comes out unstable. An unstable response may be the method's fault, or the calculated collinear order may be no minimum.", "The remaining notes are on the crystal's structure and ground state.", "Against the structure on which the magnetic orders were first compared, the lowest one's relaxation strains the crystal by up to 2.2% and shifts atoms by up to 0.06 Å."]}, "run_times": {"this_calculation": ["r²SCAN single point with force-theorem magnetic anisotropy, stopped by an error, 3 runs (8 atoms, 350 k-points, spin-polarised): 1.9 to 4.0 min each on 16 vCPUs (Intel Xeon), summing to 8.1 min."]}}